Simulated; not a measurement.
{"formula": "Rb2VCl3F", "space_group": "Immm", "property": "refractive index and optical absorption", "method": {"name": "r²SCAN+U+rVV10 by independent particles, moved to HSE06's gap, without excitons, local fields, phonons or spin–orbit coupling", "program": "dft", "known_error": "We have no test on magnets, and in our tests on 54 other crystals with direct gaps over 1.2 eV, it missed the refractive index measured below the gap by 3% on average."}, "notes": ["In a magnet one shift for all transitions is crude, and those within an ion's own shell, which colour many such crystals, are missing.", "The onsets share the error of HSE06's gap. In our tests on 44 magnetic insulators of 3d metals, HSE06 missed the measured gap, mostly an edge of absorption, by 0.7 eV on average, and was usually too wide.", "The remaining notes are on the crystal's structure and ground state.", "In our tests on five chlorides and bromides, the gap in r²SCAN with a U was up to 1.5 eV too narrow. We have tested no fluoride, whose gap may be several eV too narrow.", "r²SCAN+U+rVV10 can choose the wrong magnetic order, or give one to a crystal that really has none."], "values": {"refractive_index_at_long_wavelengths": 1.64, "electronic_permittivity": 2.71, "refractive_index_at_589_nm": 1.66, "refractive_index_at_589_nm_by_polarisation": {"along a": 1.62, "along b": 1.68, "along c": 1.68}, "birefringence_at_long_wavelengths": 0.057, "birefringence_at_589_nm": 0.062, "abbe_number": 51, "onset_of_direct_absorption_at_1_per_μm_eV": 5.53, "onset_above_band_gap_eV": 1.54, "onset_of_direct_absorption_at_10_per_μm_eV": 5.85, "direct_absorption_at_589_nm_per_μm": 0, "efficiency_of_an_ideal_solar_cell_0.5_μm_thick_by_direct_absorption_percent": 0.0}, "structure": {"cell": {"a": 4.187, "b": 5.027, "c": 16.407}, "sites": [["Rb", "4i", 0, 0, 0.3537], ["V", "2a", 0, 0, 0], ["Cl", "2d", 0.5, 0, 0.5], ["Cl", "4i", 0, 0, 0.1546], ["F", "2b", 0, 0.5, 0.5]], "relaxed_in": "r²SCAN+U+rVV10 (U = 1 eV on V)", "starting_structure": "a calculated one from the Alexandria database"}, "ground_state": {"method": "r²SCAN+U+rVV10", "program": "dft", "energy_above_hull_meV_per_atom": 23, "magnetic_order": "antiferromagnetic"}, "notes_on_the_results": {"notes": ["Every transition is moved up by 1.16 eV, which makes the least direct gap 4.04 eV, as in HSE06. The band gap in HSE06 is 3.99 eV, and without phonons nothing is absorbed between the two.", "The transition across r²SCAN+U+rVV10's least direct gap is forbidden or nearly so: its Kane energy 2|p|²/m is under 0.01 eV. No transition at that point up to 3.0 eV higher has a mean Kane energy of 1 eV.", "Direct absorption that is under 1 per μm, but can still matter in a thick piece, begins at the least direct gap of 4.04 eV.", "Some polarisation reaches 1 per μm at 5.21 eV, and at 5.56 eV all of them do, a spread of 0.35 eV. By axis, it is first reached at 5.56 eV along a, 5.52 eV along b and 5.21 eV along c. In between, the strongest absorption falls back to 0.90 per μm, at 5.49 eV.", "Up to 11 eV, the mean ε₂, smoothed by 0.1 eV, has peaks of 0.58 at 5.9 eV and 3.1 at 9.4 eV."]}, "run_times": {"this_property": ["HSE06 single point with band energies (14 atoms, 24 k-points, bands at 3 k-points, spin-polarised): 29 s on 16 vCPUs (Intel Xeon).", "r²SCAN+U+rVV10 single point with independent-particle optics (14 atoms, 144 k-points, 36-point k-mesh for the optics, 133 bands, k·p interpolation between the k-points, spin-polarised): 41 s on 16 vCPUs (AMD EPYC).", "r²SCAN+U+rVV10 single point with independent-particle optics (14 atoms, 144 k-points, 1 k-point for the optics, 39 empty bands, spin-polarised): 47 s on 16 vCPUs (Intel Xeon).", "Together these used 31 vCPU-minutes."]}}